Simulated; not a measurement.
{"formula": "Fe5Pt", "space_group": "Cmmm", "property": "orbital make-up of the electronic states", "method": {"name": "r²SCAN, with Löwdin's projections of the states", "program": "our DFT code", "known_error": "In our tests on 61 crystals, our DFT code and VASP agreed within 0.05 eV on a centre and 1 point on a share nine times in ten, but another choice of orbitals often changes a share by 10 to 60% of itself, and typically moves a centre by 0.1 eV, or by 0.3 for an early metal's d and 0.7 for a metal's p."}, "notes": ["Our DFT code projects the states on free atoms' orbitals, made orthogonal by Löwdin's method, and our own script averages over energy, so counts and shares are approximate.", "A shell's centre is the mean energy of the middle 80% of its filled states, over all its element's atoms, and its marks are the means around their 10% and 90% points. Its count includes its share of the bonds, so a formally empty shell has one too.", "Energies are from the Fermi level, and states are counted down to −12 eV. A shell may have gaps between its marks, so its centre is a mean and needn't be a level. Weight in a distant band can pull a mark far out, and the centre too.", "Densities of states are of both spins, and are converged to about 5%, except beside narrow peaks and in dips. Those at the Fermi level are averaged over about 0.1 eV, so beside a steep edge they take in its tail.", "The rest of the states lies in shells that aren't named, such as most elements' outer s, or in no orbital, as between the atoms. Most metals' empty p shells aren't projected on, so their neighbours' counts and shares take in part of that weight.", "These states are calculated without spin–orbit coupling, which would split Pt 5d.", "The remaining notes are on the crystal's structure and ground state.", "r²SCAN puts the magnetic metals Cr, Fe and Co too low in energy beside many of their compounds, so one that has been made can seem unstable, most of all where that element is among its competing phases.", "r²SCAN can give a metal moments that are too large, or that the real one lacks, and can choose the wrong order."], "caution": "The crystal's structure or ground state is in some doubt; see the notes after the results.", "structure": {"cell": {"a": 2.899, "b": 12.449, "c": 4.186}, "sites": [["Fe", "2a", 0, 0, 0], ["Fe", "4i", 0, 0.3319, 0], ["Fe", "4j", 0, 0.1719, 0.5], ["Pt", "2c", 0.5, 0, 0.5]], "relaxed_in": "r²SCAN", "starting_structure": "a calculated one from the Alexandria database"}, "values": {"filled_shells": {"Fe 3d": {"electrons_per_atom": 6.7, "centre_eV": -2.75, "lower_mark_eV": -5.0, "upper_mark_eV": -0.9}, "Pt 5d": {"electrons_per_atom": 9.0, "centre_eV": -4.6, "lower_mark_eV": -6.3, "upper_mark_eV": -2.0}}, "states_at_the_fermi_level_per_eV_per_atom": 0.46, "mean_states_per_eV_per_atom_in_ranges_from_the_fermi_level": {"−1.5 to 0 eV": 0.97, "−0.3 to 0 eV": 0.47, "0 to 0.3 eV": 0.6, "0 to 1.5 eV": 0.7}, "shares_at_the_fermi_level_percent": {"Fe 3d": 74, "Pt 5d": 6, "the rest": 20}, "states_at_the_fermi_level_per_eV_per_atom_of_its_element": {"Fe 3d": 0.41, "Pt 5d": 0.17}}, "ground_state": {"method": "r²SCAN", "program": "our DFT code", "energy_above_hull_meV_per_atom": 27, "magnetic_order": "ferromagnetic"}, "notes_on_the_results": {"notes": ["Within 1.5 eV of the Fermi level the density of states, per eV and atom and averaged over about 0.1 eV, is highest (1.63) at −1.35 eV. Within 1.5 eV of the Fermi level it is lowest (0.45) at −0.10 eV.", "The remaining notes are on the crystal's structure and ground state.", "The crystal lies 27 meV per atom above another structure of this formula, one from Alexandria in space group Cmmm too but with its atoms arranged differently."]}, "run_times": {"this_property": ["Our DFT code, r²SCAN single point with density of states (6 atoms, 1,521 k-points, 8,464-point k-mesh for the density of states, spin-polarised): 67 s on 16 vCPUs (AMD EPYC)."]}}